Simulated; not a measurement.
{"formula": "BaAl2Si2O8", "space_group": "P-3", "property": "quasiparticle band gap", "method": {"name": "G₀W₀ from r²SCAN, without phonons or spin–orbit coupling, but for the values that name the coupling", "program": "dft", "known_error": "In our tests on 11 crystals to which it gave over 7 eV, G₀W₀ from r²SCAN missed the measured band gap by 0.45 eV on average and by up to 0.9, and was too wide in all five oxides and too narrow in three of four fluorides."}, "notes": ["For the gap with spin–orbit coupling, each band edge is moved as the coupling moves it in r²SCAN.", "Excitons absorb light below this gap: by some tens of meV in a covalent semiconductor, by up to several tenths of an eV in an oxide, and by 1 to 4 eV where molecular ions or separate groups, such as NO₂⁻ or VO₄³⁻, hold them.", "The DFT code gives the quasiparticle levels, and our own scripts extrapolate them in plane waves and k-points and interpolate them onto a denser mesh of k-points."], "caution": "Some of these results are doubtful; see the notes after them.", "structure": {"cell": {"a": 5.297, "c": 7.826}, "sites": [["Ba", "1a", 0, 0, 0], ["Al", "2d", "1/3", "2/3", 0.2953], ["Si", "2d", "1/3", "2/3", 0.7157], ["O", "2d", "1/3", "2/3", 0.5129], ["O", "6g", 0.0112, 0.4381, 0.7923]], "relaxed_in": "r²SCAN", "starting_structure": "a calculated one from the Materials Project"}, "values": {"band_gap_eV": 8.28, "gap_type": "indirect", "valence_top_at": "A", "conduction_bottom_at": "Γ", "least_direct_gap_eV": 8.47, "least_direct_gap_at": "Γ", "numerical_error_eV": 0.1, "quasiparticle_weight_at_valence_top": 0.81, "quasiparticle_weight_at_conduction_bottom": 0.88, "gap_between_the_same_states_in_r²SCAN_eV": 5.58, "gap_between_the_same_states_with_bare_exchange_eV": 14.8, "band_gap_with_spin_orbit_eV": 8.27, "least_direct_gap_with_spin_orbit_eV": 8.46}, "ground_state": {"method": "r²SCAN", "program": "dft", "energy_above_hull_meV_per_atom": 0, "band_gap_eV": 5.58, "magnetic_order": "none"}, "notes_on_the_results": {"notes": ["Those differ slightly, which adds to the error of any difference between the runs, and can by itself fail a check.", "On 36 k-points, with the screening and the empty bands cut off at 100 eV, G₀W₀'s gap is an unconverged 7.63 eV. Extrapolating the mesh, from 18 and 36 points, changes that by −0.01 eV. Extrapolating the basis, by runs with harder PAW files and cutoffs of up to 260 eV on a coarser mesh, and by a remainder that is fitted to higher cutoffs in small cells, changes it by +0.66 eV. The numerical error is about ±0.10 eV, mostly from the basis.", "Leaving out phonons usually makes so wide a gap wider than the real one, but G₀W₀ itself can fall short here, and the two errors then partly cancel: against measured gaps with the phonons' narrowing removed, G₀W₀ from r²SCAN was 0.3 eV too narrow in MgO and 0.9 in LiF.", "Spin–orbit coupling changes r²SCAN's gap by under 0.02 eV."]}, "run_times": {"this_property": ["G₀W₀@r²SCAN quasiparticle energies with their ground state, 3 runs (13 atoms, 468 bands, 100 eV screening cutoff): from 9 s (4 k-points) to 26 s (36 k-points) on 4 vCPUs (AMD EPYC), summing to 52 s.", "G₀W₀@r²SCAN quasiparticle energies with their ground state, 2 runs (13 atoms, 4 k-points): 38 s (509 bands, 105 eV screening cutoff) and 86 s (959 bands, 165 eV screening cutoff) on 4 vCPUs (AMD EPYC).", "G₀W₀@r²SCAN quasiparticle energies with their ground state (13 atoms, 4 k-points, 1,855 bands, 260 eV screening cutoff): 2.2 min on 16 vCPUs (AMD EPYC).", "r²SCAN single point with band energies (13 atoms, 48 k-points, bands at 9 k-points): 8 s on 4 vCPUs (AMD EPYC).", "r²SCAN+SOC single point with band energies (13 atoms, 48 k-points, with a search for the band edges over many further k-points): 14 s on 16 vCPUs (AMD EPYC).", "Together these used 52 vCPU-minutes."]}}